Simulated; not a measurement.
{"formula": "FeS2", "space_group": "C2/m", "property": "band gap", "method": {"name": "HSE06, without phonons or spin–orbit coupling, but for the values that name the coupling", "program": "dft", "known_error": "In our tests on eight compounds of Cr, Fe, Co or Ni without moments, HSE06's gap was always wider than the measured one, by 0.5 to 2.3 eV, about as much as it lay above plain r²SCAN's."}, "notes": ["If this gap lies between the filled and the empty d levels of Fe, HSE06 may overstate it, since in pyrite it sets such levels over 1 eV farther apart than GW does (Zhang and Jiang, 2021, Front. Chem. 9, 747972).", "Coordinates of k are in the reciprocal axes of the conventional cell."], "caution": "The crystal's structure or ground state is in some doubt; see the notes after the results.", "structure": {"cell": {"a": 16.608, "b": 3.4, "c": 4.482, "beta": 97.85}, "sites": [["Fe", "2a", 0, 0, 0], ["Fe", "4i", 0.3386, 0, 0.4269], ["S", "4i", 0.1261, 0, 0.8588], ["S", "4i", 0.2003, 0, 0.2985], ["S", "4i", 0.461, 0, 0.6818]], "relaxed_in": "r²SCAN", "starting_structure": "a calculated one from the Alexandria database"}, "values": {"band_gap_eV": 1.82, "gap_type": "indirect", "valence_top_at": "zone-boundary point k = (0, 0, 0.5)", "conduction_bottom_at": "zone-boundary point k = (1, 0, 0)", "least_direct_gap_eV": 2.49, "least_direct_gap_at": "zone-boundary point k = (0, 0, 0.5)", "band_gap_with_spin_orbit_eV": 1.82}, "ground_state": {"method": "r²SCAN", "program": "dft", "energy_above_hull_meV_per_atom": 95, "band_gap_eV": 0.94, "magnetic_order": "none"}, "notes_on_the_results": {"notes": ["Spin–orbit coupling doesn't change the gap in r²SCAN on this structure, and so is taken not to change HSE06's.", "The remaining notes are on the crystal's structure and ground state.", "The crystal lies 95 meV per atom above another structure of this formula, a measured one (COD 9013067) in space group Pnnm.", "Another structure of this formula, a measured one (COD 7700358) in space group Pa-3, lies 84 meV per atom below the crystal."]}, "run_times": {"this_property": ["HSE06 single point with band energies (9 atoms, 120 k-points, bands at 3 k-points): 26 s on 16 vCPUs (Intel Xeon).", "r²SCAN+SOC single point with band energies (9 atoms, 80 k-points, with a search for the band edges over many further k-points): 13 s on 16 vCPUs (Intel Xeon).", "Together these used 10 vCPU-minutes.", "Of these, the runs added for a study of the band edges with spin–orbit coupling (methods run: r²SCAN+SOC) used 3.5 vCPU-minutes.", "A calculation may also rest on runs that weren't added for it."]}}